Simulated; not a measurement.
{"formula": "Pb2HfO6", "space_group": "P4_2/mnm", "property": "refractive index and optical absorption", "method": {"name": "r²SCAN by independent particles, moved to HSE06's gap, without excitons, local fields, phonons or spin–orbit coupling", "program": "dft", "known_error": "In our tests on 54 crystals with direct gaps over 1.2 eV, it missed the refractive index measured below the gap by 3% on average, while Abbe numbers were about a quarter too high, and absorption near the edge was often only half the measured."}, "notes": ["If p, d or f levels of Pb form a band edge, spin–orbit coupling mixes them, which can brighten a weak or forbidden transition, though not one that parity forbids, and can shrink the spread between polarisations.", "The onsets share the error of HSE06's gap. In our tests on 150 semiconductors to which it gave 1 to 4 eV, HSE06 missed the measured gap by 0.3 eV on average, and was up to about 1 eV too narrow in ionic ones.", "The remaining notes are on the crystal's structure and ground state.", "The gap in r²SCAN is typically 20 to 30% too narrow, by our tests."], "values": {"refractive_index_at_long_wavelengths": 2.23, "electronic_permittivity": 4.99, "refractive_index_at_589_nm": 2.36, "refractive_index_at_589_nm_by_polarisation": {"across c": 2.33, "along c": 2.41}, "birefringence_at_long_wavelengths": 0.1, "birefringence_at_589_nm": 0.078, "abbe_number": null, "onset_of_direct_absorption_at_1_per_μm_eV": 2.73, "onset_above_band_gap_eV": 0.63, "onset_of_direct_absorption_at_10_per_μm_eV": 3.57, "direct_absorption_at_589_nm_per_μm": 0, "efficiency_of_an_ideal_solar_cell_0.5_μm_thick_by_direct_absorption_percent": 6.8}, "structure": {"cell": {"a": 4.929, "c": 10.046}, "sites": [["Pb", "4e", 0, 0, 0.3343], ["Hf", "2a", 0, 0, 0], ["O", "4f", 0.2991, 0.2991, 0], ["O", "8j", 0.3093, 0.3093, 0.3391]], "relaxed_in": "r²SCAN", "starting_structure": "a calculated one from the Alexandria database"}, "ground_state": {"method": "r²SCAN", "program": "dft", "energy_above_hull_meV_per_atom": 38, "magnetic_order": "none"}, "notes_on_the_results": {"notes": ["Every transition is moved up by 1.00 eV, which makes the least direct gap 2.10 eV, as in HSE06. That is also its band gap.", "The transition across r²SCAN's least direct gap, at Γ, is forbidden or nearly so: its Kane energy 2|p|²/m is under 0.01 eV. The first transition at that point whose mean Kane energy is 1 eV or more lies 0.62 eV higher.", "Direct absorption that is under 1 per μm, but can still matter in a thick piece, begins at the least direct gap of 2.10 eV.", "Some polarisation reaches 1 per μm at 2.71 eV, and at 3.18 eV all of them do, a spread of 0.47 eV. By axis, it is first reached at 2.71 eV across c and 3.18 eV along c.", "Up to 9 eV, the mean ε₂, smoothed by 0.1 eV, has peaks of 6.8 at 5.1 eV and 6.3 at 8.2 eV.", "The mean index rises by 0.1331 from 656 to 486 nm, for an Abbe number of 10.2, which doesn't count, since the crystal absorbs at or near those wavelengths.", "Sunlight (AM1.5G) offers 12.5 mA/cm² above the band gap of 2.10 eV, of which a film 500 nm thick on a mirror, with no reflection at its front, absorbs 4.2. With only the radiative loss of a perfect absorber with that gap, a film's efficiency would be 6.8%."]}, "run_times": {"this_property": ["HSE06 single point (18 atoms, 64 k-points): 42 s on 16 vCPUs (Intel Xeon).", "r²SCAN single point with independent-particle optics (18 atoms, 64 k-points, 154 bands, k·p interpolation between the k-points): 2.1 min on 4 vCPUs (Intel Xeon).", "r²SCAN single point with independent-particle optics (18 atoms, 64 k-points, 1 k-point for the optics, 34 empty bands): 30 s on 4 vCPUs (Intel Xeon).", "Together these used 22 vCPU-minutes."]}}